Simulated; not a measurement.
{"step": "N2H4* → 2 NH2*", "covered_by": "chd*, 3 in the cell, or 1.9 a nm²", "abbreviations": {"chd": "1,3-cyclohexadiene, C6H8"}, "face": "Ru(0001)", "about": "Part of a network of reactions for the thermal atomic layer deposition of Ru on itself. The slab was cut from the crystal at rev-vdW-DF2's lattice (a = 2.711, c = 4.276 Å), and is 6.4 Å thick, with its lowest 50% of atoms held. In rev-vdW-DF2's tests of this slab with Cl, CO and an adatom, a finer k-mesh than the energies' moved an energy of adsorption by up to 0.01 eV (0.5%), a wider cell (where the site was the same) by 0.01 eV (0.6%), and more held layers by 0.07 eV (3.3%), where the percentages are of those energies' mean size.", "method": "Plane-wave PAW DFT in our DFT code. rev-vdW-DF2 made the structures and vibrations, from starts that learned potentials proposed, and r²SCAN+rVV10, optB88-vdW and RPBE are single points on those structures. optB88-vdW is close kin to rev-vdW-DF2, so their agreement shows little. RPBE has no dispersion, so it binds large fragments too weakly, to the slab and to each other. A star marks what is adsorbed. Energies are electronic, with no zero-point energy unless they say so. PET-MAD ran with D3 dispersion. The slab is Ru100, with its lowest 50 atoms held, in a cell of 1.59 nm² by 22.5 Å, with a dipole correction. Its k-mesh is 2×2 shifted for structures and 3×3 shifted for energies, which are extrapolated from a Gaussian smearing of 0.2 eV. Each energy had a search for lower electronic states. rev-vdW-DF2's also tested for a magnet, and the other methods have spin only where it found one. In a bond or a structure the slab's atoms are marked (s) and the layer's (l), and z is from the slab's highest atom under the layer alone. Atoms count as bonded within 1.22 times the sum of their covalent radii plus 0.1 Å, and hollows of different stacking aren't told apart. Wavenumbers are with the slab held still, so by the reduced mass the stretch of a bond to one of its atoms is too low, by up to about half where that atom is much the lighter. The layer is held still too, so the stretch of a heavy atom's bond to one of its light atoms can be several times too low. The layer's copies are spectators, and whatever the equation names is added to them. Every structure has that same count, which stay whole on the slab but are arranged anew, and its energy is taken against the layer alone, as its own search arranged it, which needn't be the lowest way. What is added can squeeze the spectators into the rest of a small cell, which can cost more than on a wide face at this coverage. Only a metal atom that is added, bare or in a complex, may bond to spectators, and not if one of its ligands is their like. Any other bond to one counts as another species, and so as another step. Whether such a layer would form, or last at a process's temperature, isn't tested here. Each reactant and product is at its lowest found, in a cell of its own with the whole layer.", "the_layer_alone_in_rev-vdW-DF2": {"copies_by_their_bonds": {"C to 1 Ru (×3); C to 2 Ru; H to 1 Ru": 3}}, "search": "The learned potential PET-MAD began 18 scans and 40 guesses with the bonds half made, tried tops in 64 further arrangements of the spectators, and refined the lowest. DFT tried 3 of its lowest paths, and a lower one may exist. Moves between sites, of the spectators too, are taken to be faster than the step.", "known_errors": ["Against 15 barriers of small molecules on Ru, Rh, Ir and NiAl, derived from measurements (three are those of functionals that match molecular beams, one of them RPBE), the mean absolute error was 0.41 eV (46% of the mean size) in rev-vdW-DF2, 0.50 (55%) in r²SCAN+rVV10, 0.35 (39%) in optB88-vdW and 0.16 (18%) in RPBE. On average rev-vdW-DF2 put the 7 from the gas 0.56 eV (77%) too low, the 5 splittings on the surface 0.29 eV (31%) too low and the 3 recombinations 0.28 eV (22%) too high. In rev-vdW-DF2, 29 differences between them of over 0.2 eV (0.87 on average) were 58% off, and 86% had the right sign. So rev-vdW-DF2 missed our pass mark (0.2 eV and 25%, with differences under 50% off and 85% right in sign). RPBE met it. Trends between faces are barely tested. No measured case had a halogen, a precursor or a large ligand, or was on Mo or a silicide.", "That check is of clean faces. Among spectators only two values were checked, water's binding among O on Ru and CO's barrier to burning among O on Rh (with 0.44 of a layer, against the measured 0.5), and the mean absolute error was 0.18 eV (20% of the mean size) in rev-vdW-DF2, 0.33 (37%) in r²SCAN+rVV10, 0.18 (21%) in optB88-vdW and 0.27 (30%) in RPBE. These are too few for a pass.", "A lower arrangement may exist. A fragment that is no step's reactant has seldom had such a start.", "Of 161 random states and tops on covered faces, a search twice as long from another seed found one lower by over 0.1 eV for 29 (18%), by 1.12 eV at most, and only a higher one for 25. It found one for 1 of the 2 that had none.", "In 14 random cases with no spin in the narrower cells, VASP's r²SCAN+rVV10 gave the saddles' heights over their two ends within 0.008 eV of this program's on average (1.0% of their mean size), and 0.04 eV at worst."], "outcome": "The top is a saddle that was converged on DFT's forces, with a negative curvature along its mode. DFT relaxations from its two sides gave the structures before and after it. Those could stop at 0.05 eV/Å, so either may be a shelf and no true minimum.", "top_above_the_reactants_eV": {"covered": {"rev-vdW-DF2": 0.26, "r²SCAN+rVV10": 0.34, "optB88-vdW": 0.21, "RPBE": 0.25, "range": "0.13 eV, 49% of their mean size (0.13 eV without RPBE)"}, "clean": {"rev-vdW-DF2": 0.31, "r²SCAN+rVV10": 0.4, "optB88-vdW": 0.26, "RPBE": 0.29}}, "top_above_the_free_molecule_eV": {"covered": {"rev-vdW-DF2": -0.99, "r²SCAN+rVV10": -0.9, "optB88-vdW": -1.08, "RPBE": 0.05, "range": "1.13 eV, 150% of their mean size (0.18 eV without RPBE)", "signs": "differ, but only by RPBE's"}, "clean": {"rev-vdW-DF2": -1.43, "r²SCAN+rVV10": -1.51, "optB88-vdW": -1.41, "RPBE": -0.49}}, "top_above_the_products_eV": {"covered": {"rev-vdW-DF2": 2.18, "r²SCAN+rVV10": 2.35, "optB88-vdW": 2.16, "RPBE": 2.06, "range": "0.29 eV, 13% of their mean size (0.19 eV without RPBE)"}, "clean": {"rev-vdW-DF2": 1.96, "r²SCAN+rVV10": 2.16, "optB88-vdW": 1.94, "RPBE": 1.89}}, "reaction_energy_eV": {"covered": {"rev-vdW-DF2": -1.93, "r²SCAN+rVV10": -2.01, "optB88-vdW": -1.95, "RPBE": -1.8, "range": "0.21 eV, 11% of their mean size (0.08 eV without RPBE)", "signs": "agree"}, "clean": {"rev-vdW-DF2": -1.65, "r²SCAN+rVV10": -1.76, "optB88-vdW": -1.67, "RPBE": -1.59}}, "rise_of_the_top_from_the_clean_face_eV": {"rev-vdW-DF2": 0.43, "r²SCAN+rVV10": 0.61, "optB88-vdW": 0.34, "RPBE": 0.54, "range": "0.27 eV, 56% of their mean size (0.27 eV without RPBE)", "signs": "agree"}, "rates": {"about": "By transition-state theory, at kT/h over the highest in free energy of the top and the two sides, with no tunnelling, diffusion or count of equivalent paths. Where two fragments meet, a constant is per site, and is to be multiplied by both coverages. The adsorbate's atoms vibrate harmonically on a rigid slab, with imaginary modes and those under 50 cm⁻¹ raised to that, which understates the entropy of what is loosely bound. They leave out the layer's own vibrations and the entropy of its arrangements.", "°C": [200, 300, 400], "forward": {"rev-vdW-DF2_zero_point_change_to_the_top_eV": -0.09, "rev-vdW-DF2_prefactor_over_the_top_at_300_°C_per_s": "7.6e+12", "log10_rate_constant_per_s": {"rev-vdW-DF2": [11.1, 11.4, 11.7], "r²SCAN+rVV10": [10.2, 10.7, 11.1], "optB88-vdW": [11.5, 11.8, 12.0], "RPBE": [11.1, 11.5, 11.7], "range": [1.3, 1.1, 0.9], "range_without_RPBE": [1.3, 1.1, 0.9]}}, "backward": {"rev-vdW-DF2_zero_point_change_to_the_top_eV": 0.01, "rev-vdW-DF2_prefactor_over_the_top_at_300_°C_per_s": "8.2e+12", "log10_rate_constant_per_s": {"rev-vdW-DF2": [-10.5, -6.4, -3.5], "r²SCAN+rVV10": [-12.2, -7.8, -4.7], "optB88-vdW": [-10.2, -6.2, -3.3], "RPBE": [-9.1, -5.2, -2.5], "range": [3.1, 2.6, 2.2], "range_without_RPBE": [2.0, 1.6, 1.4]}}, "from_the_gas": {"about": "Of an ideal gas that is trapped at every collision, and then either leaves or takes this step, on 15 sites a nm². It assumes a free way to where the path begins, which may be a ready hole in the layer, so the real chance may be orders of magnitude lower.", "collisions_per_site_and_s_at_10_Pa": [14000.0, 13000.0, 12000.0], "log10_chance_per_collision_if_the_way_in_is_free": {"rev-vdW-DF2": [0.0, 0.0, 0.0], "r²SCAN+rVV10": [0.0, 0.0, 0.0], "optB88-vdW": [0.0, 0.0, 0.0], "RPBE": [-4.6, -4.4, -4.3], "range": [4.6, 4.4, 4.3], "range_without_RPBE": [0.0, 0.0, 0.0]}}}, "in_rev-vdW-DF2": {"apart": {"N2H4*": "N to 1 Ru (×2)", "NH2*": "N to 2 Ru"}, "along_the_path": {"before": {"eV_against_the_top_on_the_structures_mesh": -0.26, "parting_N1–N4_Å": 1.47, "bonded": "N to 1 Ru (×2)"}, "top": {"eV_against_the_top_on_the_structures_mesh": 0.0, "parting_N1–N4_Å": 1.82, "bonded": "N to 1 Ru (×2)"}, "after": {"eV_against_the_top_on_the_structures_mesh": -1.99, "parting_N1–N4_Å": 3.62, "bonded": "N to 2 Ru (×2)"}}, "at_the_top": {"bonds_to_the_slab_Å": {"N1–Ru(s)": [2.06], "N4–Ru(s)": [2.07]}, "own_bonds_Å": {"N1–H2": 1.03, "N1–H3": 1.03, "N1–N4": 1.82, "N4–H5": 1.03, "N4–H6": 1.03}, "bader_charge_e": -0.11, "bader_charges_e": {"N1": -0.78, "H2": 0.36, "H3": 0.36, "N4": -0.78, "H5": 0.36, "H6": 0.36}, "work_function_eV": {"the_layer_alone": 3.68, "with_it": 3.55}, "wavenumbers_cm-1": "443i 125 146 212 411 425 534 551 814 878 896 913 1424 1449 3272 3280 3392 3395", "to_the_nearest_spectators_Å": ["H2–H(l) 1.94", "N4–H(l) 2.81", "H3–H(l) 3.29"], "structure_Å": "N1 0.00 0.00 1.95; H2 0.53 0.63 2.57; H3 -0.87 -0.28 2.42; N4 0.97 -1.55 1.96; H5 0.38 -2.20 2.51; H6 1.80 -1.29 2.50; Ru(s) -0.13 0.41 -0.06; Ru(s) 1.20 -1.91 -0.06; H(l) 1.08 2.48 2.54; H(l) 2.31 -3.96 2.51; H(l) -4.04 0.58 2.22"}}, "notes": ["Some of the clean face's values are from a cell of another width."], "doubts": ["The barrier to getting through the layer from the gas has no estimate here, and may be what limits this step."], "run_times": ["a search for a fragment's layers with the learned potential PET-MAD (226 atoms): 4,389 s on 16 vCPUs (AMD EPYC).", "anneals by molecular dynamics, and relaxations with a learned potential, and not DFT (142 atoms): 111 s on one shared H100.", "relaxations with a learned potential, and not DFT (142 atoms): 1 s on one shared H100.", "rev-vdW-DF2 relaxation of a slab in our DFT code, 4 runs (142 atoms): 220 to 379 s each on 16 vCPUs (AMD EPYC).", "rev-vdW-DF2 single point on a slab in our DFT code, with a search for lower electronic states, 4 runs (142 to 148 atoms): 122 to 1,234 s each on 16 vCPUs (AMD EPYC, Intel Xeon).", "a search for a fragment's poses with the learned potential PET-MAD (106 atoms): 143 s on 16 vCPUs (AMD EPYC).", "a search for a step's saddles with the learned potential PET-MAD, 2 runs (106 to 148 atoms): 1,885 to 2,220 s each on 16 vCPUs (AMD EPYC).", "a search for a fragment's poses among spectators with the learned potential PET-MAD (148 atoms): 527 s on 16 vCPUs (AMD EPYC).", "rev-vdW-DF2 search for a saddle and its ends in our DFT code, with the learned potential PET-MAD choosing the steps (148 atoms): 3,753 s on 16 vCPUs (Intel Xeon).", "r²SCAN+rVV10 single point on a slab in our DFT code, with a search for lower electronic states, 2 runs (142 to 148 atoms): 384 to 403 s each on 16 vCPUs (AMD EPYC, Intel Xeon).", "optB88-vdW single point on a slab in our DFT code, with a search for lower electronic states, 2 runs (142 to 148 atoms): 143 to 403 s each on 16 vCPUs (Intel Xeon).", "RPBE single point on a slab in our DFT code, with a search for lower electronic states, 2 runs (142 to 148 atoms): 85 to 170 s each on 16 vCPUs (AMD EPYC, Intel Xeon).", "rev-vdW-DF2 force constants of an adsorbate by finite differences in our DFT code (148 atoms): 4,475 s on 16 vCPUs (Intel Xeon)."]}